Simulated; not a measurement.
{"formula": "TiW3", "space_group": "Fm-3m", "property": "pair of antisites", "of": {"defect": "Ti and W on each other's sites", "charge": 0}, "method": {"name": "r²SCAN supercell, relaxed in a fixed cell", "program": "dft", "known_error": "It wasn't checked against measurement; in seven tests a larger cell changed it by up to 0.34 eV, and may change it by more where the two atoms aren't neighbours or leave their sites."}, "notes": ["Two nearby atoms of unlike elements, from among Ti and W, were exchanged in a supercell of 64 atoms that repeats every 10.9 Å, and all atoms were relaxed in the fixed cell.", "An element's sites are numbered in the order in which the structure lists them.", "The values leave out spin–orbit coupling."], "caution": "The crystal's structure or ground state is in some doubt; see the notes after the results.", "values": {"energy_to_exchange_two_nearby_atoms_eV": -0.18}, "structure": {"cell": {"a": 6.32}, "sites": [["Ti", "4a", 0, 0, 0], ["W", "4b", 0.5, 0.5, 0.5], ["W", "8c", 0.25, 0.25, 0.25]], "relaxed_in": "r²SCAN", "starting_structure": "an ordered model of a disordered alloy, made by putting other elements into a structure from the Materials Project or the Crystallography Open Database and relaxing it with the learned potential PET-OMat"}, "ground_state": {"method": "r²SCAN", "program": "dft", "energy_above_hull_meV_per_atom": 35, "magnetic_order": "none"}, "notes_on_the_results": {"notes": ["The cheapest pair is Ti–W2 (2.74 Å), whose exchange takes −0.18 eV. Since that is below zero, the crystal is lower with some atoms exchanged than in this order.", "The mean distance to the atoms that were nearest to each site goes from 2.74 to 2.72 Å with W on Ti's site (7 W and 1 Ti) and from 2.74 to 2.76 Å with Ti on W2's site (5 W and 3 Ti).", "A learned potential (PET-OMat) gave DFT its first guesses, and found no other low minimum by pushing the atoms around this pair, leaving aside any in which it goes back. Also relaxed: Ti–W1 (3.16 Å), 0.59 eV higher.", "The remaining notes are on the crystal's structure and ground state.", "Another structure of this formula, one built by analogy with a form of TiMo₃, in space group Immm, lies 12 meV per atom below the crystal."]}, "run_times": {"this_property": ["The learned potential PET-OMat, relaxations of a supercell with an antisite pair (64 atoms, 2 defect positions): 16 s on 16 vCPUs (Intel Xeon).", "r²SCAN relaxation in a fixed cell, 3 runs (64 atoms, 3×3×3 k-mesh): from 57 s (4 steps) to 68 s (5 steps) on 16 vCPUs (AMD EPYC), summing to 3.1 min.", "r²SCAN single point, 5 runs (64 atoms): from 75 s (3×3×3 k-mesh, spin-polarised) to 3.5 min (6×6×6 k-mesh) on 16 vCPUs (AMD EPYC), summing to 9.8 min.", "r²SCAN single point, 2 runs (4 atoms): 5 s (432 k-points) and 8 s (3,456 k-points) on 4 vCPUs (AMD EPYC).", "Together these used 3.5 vCPU-hours.", "Its runs, timed or not, include those on the perfect crystal."]}}